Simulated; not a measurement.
{"formula": "NaCdPO4", "space_group": "Pnma", "property": "effective masses", "method": {"name": "r²SCAN without spin–orbit coupling or phonons, as the bare bands' conductivity masses, averaged over each edge's carriers at 300 K", "program": "The DFT code and BoltzTraP2 26.3.1", "known_error": "We have no test on bands as narrow as its holes', whose masses depend strongly on the functional, and whose real carriers often hop as small polarons, while in our tests the electrons' masses of 12 semiconductors were 8% off HSE06's."}, "notes": ["A carrier's mass is the harmonic mean over directions.", "The distance to the next band is the least at one k-point, among the states within 0.1 eV of the edge.", "The remaining notes are on the crystal's structure and ground state.", "The gap in r²SCAN is typically 20 to 30% too narrow, by our tests."], "structure": {"cell": {"a": 10.86, "b": 6.512, "c": 5.042}, "sites": [["Na", "4a", 0, 0, 0], ["Cd", "4c", 0.2149, 0.25, 0.4825], ["P", "4c", 0.3975, 0.25, 0.9302], ["O", "4c", 0.0306, 0.25, 0.677], ["O", "4c", 0.3946, 0.25, 0.234], ["O", "8d", 0.1698, 0.5615, 0.3065]], "relaxed_in": "r²SCAN", "starting_structure": "a calculated one from the Materials Project"}, "values": {"electron_mass_mₑ": 0.45, "electron_masses_by_direction_mₑ": {"along b": 0.42, "along a": 0.43, "along c": 0.52}, "electron_density_of_states_mass_mₑ": 0.45, "effective_density_of_conduction_states_at_300_K_per_cm3": 7.5e+18, "conduction_bottom_at": "Γ", "distance_to_the_next_conduction_band_eV": 1.31, "hole_mass_mₑ": 4.2, "hole_masses_by_direction_mₑ": {"along b": 2.9, "along a": 4.3, "along c": 7.2}, "hole_density_of_states_mass_mₑ": 6.7, "effective_density_of_valence_states_at_300_K_per_cm3": 4.4e+20, "valence_top_at": "Γ", "distance_to_the_next_valence_band_eV": 0.0}, "ground_state": {"method": "r²SCAN", "program": "dft", "energy_above_hull_meV_per_atom": 0, "magnetic_order": "none"}, "run_times": {"this_property": ["r²SCAN single point with band energies, 6 runs (28 atoms, 36 k-points): from 10 s (bands at 36 k-points) to 31 s (bands at 320 k-points) on 16 vCPUs (AMD EPYC), summing to 2.2 min.", "BoltzTraP2, band interpolation and Boltzmann transport (28 atoms, 9 bands, 521 irreducible k-points): 18 s on 4 vCPUs (AMD EPYC).", "Together these used 36 vCPU-minutes."]}}